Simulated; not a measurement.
{"formula": "ZnIn2Se4", "space_group": "I-4", "property": "pair of antisites", "of": {"defect": "In and Zn on each other's sites", "charge": 0}, "method": {"name": "r²SCAN+rVV10 supercell, relaxed in a fixed cell", "program": "dft", "known_error": "It wasn't checked against measurement; in our tests larger cells changed it by up to 0.52 eV, and may change it by more where the two atoms aren't neighbours or leave their sites."}, "notes": ["Two nearby atoms of unlike elements, from among In and Zn, were exchanged in a supercell of 63 atoms that repeats every 11.5 Å, and all atoms were relaxed in the fixed cell.", "Only the neutral defect was calculated, though in a crystal with a gap a charged one may cost less.", "An element's sites are numbered in the order in which the structure lists them.", "The remaining notes are on the crystal's structure and ground state.", "The gap in r²SCAN+rVV10 is typically 20 to 30% too narrow, by our tests."], "structure": {"cell": {"a": 5.702, "c": 11.535}, "sites": [["Zn", "2a", 0, 0, 0], ["In", "2b", 0, 0, 0.5], ["In", "2c", 0, 0.5, 0.25], ["Se", "8g", 0.2153, 0.2635, 0.8685]], "relaxed_in": "r²SCAN+rVV10", "starting_structure": "a measured one from the Crystallography Open Database"}, "values": {"energy_to_exchange_two_nearby_atoms_eV": 0.26}, "ground_state": {"method": "r²SCAN+rVV10", "program": "dft", "energy_above_hull_meV_per_atom": 0, "magnetic_order": "none"}, "notes_on_the_results": {"notes": ["The cheapest pair is In1–Zn (4.03 Å), whose exchange takes 0.26 eV.", "The mean distance to the atoms that were nearest to each site goes from 2.60 to 2.46 Å with Zn on In1's site (4 Se) and from 2.46 to 2.60 Å with In on Zn's site (4 Se).", "The crystal's gap in r²SCAN+rVV10 is 1.47 eV, and the swap leaves no level deep in it, and no free electrons or holes.", "A learned potential (PET-OMat) gave DFT its first guesses, and found no other low minimum by pushing the atoms around this pair, leaving aside any in which it goes back. Also relaxed: In2–Zn (4.06 Å), 0.01 eV higher."]}, "run_times": {"this_property": ["The learned potential PET-OMat, relaxations of a supercell with an antisite pair (63 atoms, 2 defect positions): 37 s on 16 vCPUs (AMD EPYC).", "r²SCAN+rVV10 relaxation in a fixed cell, 3 runs (63 atoms, 4 k-points): from 34 s (4 steps) to 57 s (5 steps) on 16 vCPUs (Intel Xeon), summing to 2.4 min.", "r²SCAN+rVV10 single point, 6 runs (63 atoms): from 53 s (4 k-points, spin-polarised) to 6.2 min (3×3×3 k-mesh) on 16 vCPUs (Intel Xeon), summing to 13 min.", "r²SCAN+rVV10 single point, 2 runs (7 atoms): 8 s (36 k-points) and 27 s (243 k-points) on 4 vCPUs (Intel Xeon).", "Together these used 4.3 vCPU-hours.", "Its runs, timed or not, include those on the perfect crystal."]}}